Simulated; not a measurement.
{"property": "core-level binding energies and their shifts (XPS)", "surface": "bare C54-TiSi₂(001)", "species": "XeF2 (xenon difluoride), after a reaction on the surface. It is split into Xe (bonded to the surface's Ti) and 2 × F (bonded to the surface's Ti). Within the adsorbate 2 Xe–F bonds opened. Within the slab 10 Si–Ti and 5 Si–Si bonds opened and 8 Si–Ti and 3 Si–Si bonds formed.", "structure_from": "r²SCAN+rVV10 in our DFT code relaxed it, after a search with a learned potential. That search was for the whole adsorbate and met this product on the way, so other products may lie lower, and the barrier to it wasn't calculated.", "series": ["Core levels of the products of the adsorption of fluorinating gases on bare C54-TiSi₂(001), changing the gas", "Core levels of the products of the adsorption of XeF2 on bare silicides and aluminides, changing the compound"], "slab": "The slab was cut from the bulk crystal, with 4 atomic layers. The lowest 2 are held at the bulk's places. Here its cell has 32 Ti, 64 Si, Xe and 2 F in all, on 1.57 nm², which makes 0.64 of the added species per nm². This four-layer slab takes a slight (2×1) distortion, which is calculated and not a measured one. The clean face is metastable, as a rearranged form of a slab of 96 atoms lies about 1.1 eV lower in r²SCAN+rVV10.", "definition": "A binding energy is the energy that takes one electron out of that atom's core shell, with the other electrons relaxed and the nuclei held, as in the main line of an X-ray photoelectron spectrum (XPS). It counts from the Fermi level. For a shift from a gas, the clean face's work function is added. A shift is this line less the other, so that a positive one is a higher binding energy. Its initial-state part is the change in the depth of the shell's Kohn–Sham level without a hole, and its final-state part is the rest, which is negative where the hole is better screened. Satellites, multiplets and vibrations are left out.", "method": "Plane-wave PAW DFT in VASP 6.6.1, in r²SCAN, RPBE and PBEsol, all on that one structure, with a cutoff of 450 eV, real-space projectors, Gaussian smearing of 0.15 eV, a Γ-centred 3×3 mesh, and the Coulomb kernel cut off across the vacuum. The PAW files are Ti_sv, Si_GW, Xe_GW and F. Each energy is the difference of two self-consistent total energies, with and without the hole (ΔSCF). The hole is spherical and has no spin, and the rest of the core is frozen. The runs have no spin. The electron goes to the Fermi level. Our own classical correction, for a charge and its mirror image with the calculated dipole, takes out the repulsion of the hole's periodic images. Charges are Bader's, from critic2, and count the hole's own. They're only a rough guide to a shift, since a hole makes its atom's basin swell, and the border between two atoms of one element moves easily. So a species' gain of Bader electrons overstates what the hole draws from the slab, most of all where its atom is bonded to the surface. A bond here is a distance within about 0.4 Å of the sum of two covalent radii.", "scale": "The calculation gives only differences, so each functional is made to match one measured line of each element, which no shift depends on: Xe 3d5/2 at 676.7 eV in Xe gas (as given by Schippers et al., 2014); F 1s at 694.31 eV in HF gas (as given by Beach, 1985); Ti 2p3/2 at 453.8 eV from the Fermi level in titanium (as given by the X-Ray Data Booklet); Si 2p3/2 at 107.1 eV in SiH4 gas (our estimate from the 107.3 eV that Ozaki et al., 2016 give for Si 2p, which we take for the doublet's centre).", "known_errors": "Our lab check was on faces of metals, clean and with atoms or small molecules. r²SCAN missed 19 measured shifts of the substrate's own top atoms by 0.07 eV on average, or 20% of their mean size (RPBE by 0.06 eV and PBEsol by 0.06 eV), and by 0.1 at most, and had the right sign in 15 of the 15 of 0.2 eV or more. It missed 34 binding energies by 0.20 eV on average, or 0.05% (RPBE by 0.26 eV and PBEsol by 0.27 eV), and by 0.7 at most. In a change of those from one species or surface to another it missed by 0.29 eV, or 23% of the changes' mean size. That met our own marks. It had no case like this one, with such a species on this sort of substrate, so these values' errors may be larger. The scale of Ti is set in a metallic crystal, and carries over to other materials less well. On such scales r²SCAN's binding energies of gases were off from measurements by -0.1 to +0.1 eV for Sn, -1.2 to -0.3 eV for Ti, -1.1 to -0.3 eV for Cr, +0.3 to +0.4 eV for Fe and +0.2 to +0.9 eV for Co (at most 0.3%), and no other element was tested. A distance between such a line and another element's has that error too, and shifts between like compounds should be surer. On the molecules by which we chose the PAW files, r²SCAN's shifts differed on average from those of all-electron PySCF, whose whole core relaxes, by 0.04 eV for Xe (1%; 2 molecules; 0.05 eV in the final-state part alone), 0.03 eV for F (3%; 8 molecules; 0.01 eV in the final-state part alone), 0.09 eV for Ti (3%; 3 molecules; 0.10 eV in the final-state part alone) and 0.18 eV for Si (7%; 6 molecules; 0.11 eV in the final-state part alone). In tests on Al, Cu or Ru, a line moved by 0.02 eV on average and 0.07 at most with the holes twice as far apart, at the same coverage (6 holes, in PBEsol); by 0.01 eV on average and 0.02 at most with a finer k-mesh (6 holes, in PBEsol); by 0.04 eV on average and 0.14 at most with a cutoff of 600 eV and exact projectors (6 holes, in r²SCAN). At the top of a tall species the holes' distance moved one by 0.11 eV. No thicker slab of a metal was tested. No shift of a surface species from a free molecule was checked against measurements, and such a one also has the error of the face's vacuum level. The lines are for this coverage, and include the field of the species in the other cells. In three PBEsol tests outside metals, a quarter of the coverage moved a line by 0.14 to 0.37 eV, or 14 to 27% of the species' change to the vacuum level. A line also depends on its structure: bonds 0.02 Å shorter moved one molecule's Hf 4f by 0.22 eV.", "substrate": {"about": "Its own lines are of a hole in a supercell of 108 atoms of the bulk crystal, at the slab's calculated lattice. The scales' crystals have lattices of their own, so even a pure metal's line can differ a little from the one that sets its scale.", "binding_energy_eV": {"Ti 2p3/2": {"r²SCAN": 453.35, "RPBE": 453.39, "PBEsol": 453.36}, "Si 2p3/2": {"r²SCAN": 98.97, "RPBE": 99.08, "PBEsol": 99.16}}, "clean_face's_work_function_eV": {"r²SCAN": 3.76, "RPBE": 3.66, "PBEsol": 3.84}, "work_function_with_the_species_in_r²SCAN_eV": 4.34}, "lines": [{"line": "Xe 3d5/2", "atom": "Xe1", "which_is": "Xe, bonded to Ti of the surface", "atoms_like_it_with_itself": 1, "bond_lengths_ang": {"surface Ti": [3.09]}, "height_over_the_clean_face's_outermost_heavy_atom_ang": 3.0, "binding_energy_eV": {"r²SCAN": 671.09, "RPBE": 671.07, "PBEsol": 670.97}, "shifts": [{"from": "free XeF2's Xe bonded to 2 F", "eV": {"r²SCAN": -4.77, "RPBE": -4.74, "PBEsol": -4.66}, "initial-state_part_in_r²SCAN_eV": -2.66, "final-state_part_in_r²SCAN_eV": -2.11}], "in_r²SCAN": {"bader_charge_without_and_with_the_hole_e": [0.02, 0.81], "species'_gain_of_bader_electrons_with_the_hole": 0.25, "correction_for_the_hole's_images_already_included_eV": -0.07}}, {"line": "F 1s", "atom": "F2", "which_is": "F, bonded to Ti of the surface", "atoms_like_it_with_itself": 2, "bond_lengths_ang": {"surface Ti": [1.79]}, "height_over_the_clean_face's_outermost_heavy_atom_ang": 2.0, "binding_energy_eV": {"r²SCAN": 683.76, "RPBE": 683.74, "PBEsol": 683.83}, "shifts": [{"from": "free XeF2's F bonded to Xe", "eV": {"r²SCAN": -3.82, "RPBE": -3.87, "PBEsol": -3.79}, "initial-state_part_in_r²SCAN_eV": -1.27, "final-state_part_in_r²SCAN_eV": -2.55}], "in_r²SCAN": {"bader_charge_without_and_with_the_hole_e": [-0.67, 0.0], "species'_gain_of_bader_electrons_with_the_hole": 0.35, "correction_for_the_hole's_images_already_included_eV": -0.01}}, {"line": "Ti 2p3/2", "atom": "Ti3", "which_is": "surface Ti bonded to 7 Si, and to F of the species", "atoms_like_it_with_itself": 2, "bond_lengths_ang": {"Si": "2.64 to 2.85", "species F": [1.79]}, "height_over_the_clean_face's_outermost_heavy_atom_ang": 0.2, "binding_energy_eV": {"r²SCAN": 454.49, "RPBE": 454.45, "PBEsol": 454.42}, "shifts": [{"from": "the substrate's own line", "eV": {"r²SCAN": 1.13, "RPBE": 1.06, "PBEsol": 1.06}, "initial-state_part_in_r²SCAN_eV": 1.34, "final-state_part_in_r²SCAN_eV": -0.21}], "in_r²SCAN": {"bader_charge_without_and_with_the_hole_e": [1.51, 1.1], "correction_for_the_hole's_images_already_included_eV": 0.0}}, {"line": "Ti 2p3/2", "atom": "Ti4", "which_is": "surface Ti bonded to 8 Si, and to Xe of the species", "atoms_like_it_with_itself": 1, "bond_lengths_ang": {"Si": "2.54 to 2.99", "species Xe": [3.09]}, "height_over_the_clean_face's_outermost_heavy_atom_ang": -0.1, "binding_energy_eV": {"r²SCAN": 453.7, "RPBE": 453.71, "PBEsol": 453.68}, "shifts": [{"from": "the substrate's own line", "eV": {"r²SCAN": 0.34, "RPBE": 0.32, "PBEsol": 0.32}, "initial-state_part_in_r²SCAN_eV": 0.66, "final-state_part_in_r²SCAN_eV": -0.32}], "in_r²SCAN": {"bader_charge_without_and_with_the_hole_e": [1.2, 0.8], "correction_for_the_hole's_images_already_included_eV": 0.0}}], "agreement_of_the_functionals": {"shifts_whose_sign_they_agree_on": 4, "shifts_whose_sign_they_disagree_on": 0, "their_mean_span": "0.08 eV, or 3% of the shifts' mean size"}, "clean_face's_top_atoms'_binding_energies_in_r²SCAN_eV": ["Ti bonded to 8 Si, 0.1 Å deep: 453.74", "Ti bonded to 10 Si, 2.2 Å deep: 453.35", "Ti bonded to 10 Si, 2.1 Å deep: 453.68"], "structure": {"about": "In Å, with z along the outward normal. The atoms with lines are numbered, and the rest of the species and the slab's nearest atoms follow.", "cell_ang": [[12.547, 0.0, 0.0], [-1.763, 12.492, 0.0], [0.0, 0.0, 20.0]], "atoms": ["Xe1 0.00 0.00 0.00", "F2 3.38 -3.24 -1.02", "Ti3 3.25 -3.23 -2.81", "Ti4 -0.12 0.04 -3.08", "F 4.12 1.73 -0.99", "Ti 4.11 1.63 -2.78", "Si -0.70 1.32 -5.20", "Si 0.24 -1.29 -5.22", "Si 0.68 -2.39 -3.14", "Si -1.10 2.44 -3.11", "Si 2.74 -0.65 -3.10", "Si -1.81 -1.99 -3.05", "Si 3.80 -4.44 -5.13", "Si 1.57 -5.35 -3.09", "Si 2.91 -1.86 -5.14", "Si 1.45 2.28 -3.13", "Si 4.20 -5.81 -3.05", "Si 6.02 -3.82 -3.09", "Si -3.05 0.62 -3.03", "Ti 1.99 0.80 -5.14", "Ti -2.47 -0.76 -5.16", "Ti 1.10 -3.90 -5.15", "Si 3.30 4.22 -3.05", "Ti 5.57 -2.32 -5.10", "Si 5.96 3.75 -3.09", "Si 5.97 -0.08 -3.34"]}, "run_times": ["the ground state of a slab in VASP, in PBEsol and then RPBE and then r²SCAN (99 atoms): 2,994 s on 16 vCPUs (AMD EPYC).", "a core hole of a slab in VASP, in PBEsol and then RPBE and then r²SCAN, 4 runs (99 atoms): 2,152 to 7,365 s each on 16 vCPUs (AMD EPYC, Intel Xeon)."]}